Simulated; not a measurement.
{"formula": "Ba4GeAs4", "space_group": "P-43n", "property": "effective masses", "method": {"name": "r²SCAN+rVV10 without spin–orbit coupling or phonons, as the bare bands' conductivity masses, averaged over each edge's carriers at 300 K", "program": "The DFT code and BoltzTraP2 26.3.1", "known_error": "In our tests against HSE06 with spin–orbit coupling, r²SCAN's mean masses were 8% off for the electrons of 12 semiconductors and 13% off for the holes of nine, which were mostly too light."}, "notes": ["The distance to the next band is the least at one k-point, among the states within 0.1 eV of the edge.", "Spin–orbit coupling splits a degenerate valence top, and in our tests on nine cubic crystals made the holes' density-of-states mass 1.8 times lighter.", "Coordinates of k are in the reciprocal axes of the conventional cell.", "The remaining notes are on the crystal's structure and ground state.", "The gap in r²SCAN+rVV10 is typically 20 to 30% too narrow, by our tests."], "caution": "Some of these results are doubtful; see the notes after them.", "values": {"electron_mass_mₑ": 2.3, "electron_density_of_states_mass_mₑ": 5.0, "effective_density_of_conduction_states_at_300_K_per_cm3": 2.8e+20, "conduction_bottom_at": "near k = (0.24, 0, 0)", "distance_to_the_next_conduction_band_eV": 0.0, "hole_mass_mₑ": 1.2, "hole_density_of_states_mass_mₑ": 6.4, "effective_density_of_valence_states_at_300_K_per_cm3": 4.1e+20, "valence_top_at": "Γ", "distance_to_the_next_valence_band_eV": 0.0}, "structure": {"cell": {"a": 13.398}, "sites": [["Ba", "8e", 0.1437, 0.1437, 0.1437], ["Ba", "24i", 0.0969, 0.3563, 0.8685], ["Ge", "2a", 0, 0, 0], ["Ge", "6c", 0.25, 0.5, 0], ["As", "8e", 0.3936, 0.3936, 0.3936], ["As", "24i", 0.1053, 0.3507, 0.6145]], "relaxed_in": "r²SCAN+rVV10", "starting_structure": "a measured one from the Crystallography Open Database"}, "ground_state": {"method": "r²SCAN+rVV10", "program": "dft", "energy_above_hull_meV_per_atom": 0, "magnetic_order": "none"}, "notes_on_the_results": {"notes": ["The valence band comes within 0.02 eV of its top at a point near k = (0.24, 0, 0) too.", "Three bands meet at the valence top, to within 5 meV.", "HSE06 puts the conduction bottom at Γ, so the electrons' masses may differ from these."]}, "run_times": {"this_property": ["r²SCAN+rVV10 single point with band energies, 7 runs (72 atoms, 4 k-points): from 20 s (bands at 1 k-point) to 36 min (bands at 320 k-points) on 16 vCPUs (AMD EPYC), summing to 99 min.", "BoltzTraP2, band interpolation and Boltzmann transport (72 atoms, 32 bands, 264 irreducible k-points): 6 s on 4 vCPUs (Intel Xeon).", "Together these used 26 vCPU-hours."]}}